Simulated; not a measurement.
{"reaction": "InCl(OH)2 → InCl(OH) + OH", "what": "Loss of OH from chlorodihydroxoindium as a radical, in the gas", "ligands": {"OH": "hydroxo"}, "about": "Each species is calculated as one uncharged molecule in vacuum, in its lowest form found, whatever its form in a real solid, liquid or vapour. Molecules are chosen to fill series, and some have never been made.", "series": ["Loss of OH from MCl(OH)2 as a radical, in the gas", "Loss of X from InClX2 as a radical, in the gas", "Loss of OH from In(OH)2Z as a radical, in the gas", "Loss of OH from In(OH)ₙCl₃₋ₙ as a radical, in the gas"], "method": {"program": "The DFT code, in Gaussian basis sets, with all electrons and scalar relativity (X2C).", "structures": "Shapes, conformers and spins were searched with the learned potential OrbMol-v2. The lowest few of each spin were then relaxed in PBE0-D3(BJ), which also gave the harmonic vibrations. That used x2c-TZVPPall on C and H, and the energies' basis on other atoms.", "energies": "Single points on those structures, each with a search for lower electronic states, in x2c-TZVPPall (quadruple zeta from K on) with added diffuse functions, and with no counterpoise correction. Open shells are unrestricted, and so is a singlet where that lowers it. Each species has the spin that is lowest in ωB97M-V, which is the main method. ωB97M(2) is a double hybrid.", "CCSD(T)": "On restricted Hartree–Fock orbitals, in x2c-TZVPPall, plus MP2's change on going to x2c-QZVPPall with added diffuse functions. Hf to Hg instead have cc-pwCVTZ-PP and cc-pwCVQZ-PP, with core potentials. The valence is correlated, with any shells just under it, and the rest is frozen. It isn't extrapolated to a complete basis.", "thermal_terms": "An ideal gas at 1 bar, of rigid rotors with PBE0-D3(BJ)'s unscaled harmonic vibrations. The entropy of modes under about 100 cm⁻¹ is damped by Grimme's formula. Only one conformer counts, so entropies and free energies of floppy molecules are rough. All the methods share these terms, and the spin–orbit shift.", "charges_and_bond_orders": "Intrinsic charges and spin populations come from the DFT code's own form of intrinsic atomic orbitals, and bond orders are Wiberg–Mayer indices in similar orbitals.", "spin_orbit_coupling": "Its shift is that of self-consistent two-component PBE0, in a triple-zeta basis with spin–orbit core potentials on heavy atoms. A light degenerate radical has its first-order lowering instead, and a free F, Cl or Br atom has its hydride's shift plus that lowering (an atom's from the DFT code's built-in PBE atom)."}, "check_against_measurements": "This reaction counts as unchecked, as the check had too few cases like it. On 36 measured main-group bond enthalpies (nearly all to H, halogens or alkyls, and none of them to Ga or In), ωB97M-V is off by a mean of 10 kJ/mol (3.1%), and passes the marks that were set beforehand.", "check_of_the_search": "Of 139 random reactions that were searched again, with 2.5 times the effort and other random starts, 0 of 263 species and 2 of 32 saddles came out over 4 kJ/mol lower. The largest fall in a barrier was 41 kJ/mol (13%). The reaction enthalpies moved by a mean of 0.1 kJ/mol (0.04%). That leaves out 1 whose repeat hadn't ended.", "products_less_reactants": {"enthalpy_at_298_K_kJ_per_mol": {"ωB97M-V": 344.5, "PBE0-D3(BJ)": 328.8, "r²SCAN-D4": 328.4, "ωB97M(2)": 349.9, "CCSD(T)": 346.8}, "agreement": "The 5 values agree on its sign. They span 22 kJ/mol, or 6% of ωB97M-V's.", "its_parts_kJ_per_mol": {"ωB97M-V electronic energy": 355.3, "spin–orbit shift": -0.8, "PBE0-D3(BJ) zero-point energy": -14.3, "heating to 298 K": 4.3}, "PBE0-D3(BJ)_entropy_at_298_K_J_per_mol_K": 158, "ωB97M-V_Gibbs_energy_at_1_bar_kJ_per_mol": {"298 K": 298, "500 K": 265, "700 K": 233}, "D3(BJ)_dispersion's_part_of_PBE0's_value_kJ_per_mol": 2.7}, "the_broken_bond_in_PBE0-D3(BJ)": {"ligand": "OH", "distances_Å": {"In–O": 1.962}, "bond_order": 0.83, "relaxed_force_constant_N_per_m": 325, "ligand's_intrinsic_charge_e": -0.45, "ligand's_Bader_charge_e": -0.59, "electronic_energy_to_part_the_unrelaxed_fragments_kJ_per_mol": 346, "their_relaxation_afterwards_kJ_per_mol": {"the rest": -7, "the ligand": 0}}, "ceilings_on_the_rate": {"method": "A rough ceiling, as no path was searched: the equilibrium constant, times the rate at which the two products would rejoin if every collision of hard spheres 5 Å across did so, and at most kT/h. A barrier to rejoining, a change of spin or the need to line up makes the real rate lower, perhaps by powers of ten. It's the forward rate alone, in the high-pressure limit, so a small molecule at a reactor's pressure can be far slower, and a surface far faster. The rates aren't checked against measurements, and an error of 10 kJ/mol changes one 8-fold at 300 °C. The methods share their entropies, whose error can be tenfold too, and isn't in the spread.", "200 °C": {"log10_of_the_rate_per_s": {"ωB97M-V": -19.8, "PBE0-D3(BJ)": -18.0, "r²SCAN-D4": -18.0, "ωB97M(2)": -20.3, "CCSD(T)": -20.0}, "spread_across_methods_in_powers_of_ten": 2.4, "in_ωB97M-V": {"set_by": "the products' parting", "ΔH_kJ_per_mol": 344, "log10_of_the_prefactor_of_exp(−ΔH/RT)_per_s": 18.2}}, "300 °C": {"log10_of_the_rate_per_s": {"ωB97M-V": -13.1, "PBE0-D3(BJ)": -11.7, "r²SCAN-D4": -11.7, "ωB97M(2)": -13.6, "CCSD(T)": -13.3}, "spread_across_methods_in_powers_of_ten": 2.0, "in_ωB97M-V": {"set_by": "the products' parting", "ΔH_kJ_per_mol": 344, "log10_of_the_prefactor_of_exp(−ΔH/RT)_per_s": 18.2}}, "400 °C": {"log10_of_the_rate_per_s": {"ωB97M-V": -8.5, "PBE0-D3(BJ)": -7.3, "r²SCAN-D4": -7.3, "ωB97M(2)": -8.9, "CCSD(T)": -8.7}, "spread_across_methods_in_powers_of_ten": 1.7, "in_ωB97M-V": {"set_by": "the products' parting", "ΔH_kJ_per_mol": 343, "log10_of_the_prefactor_of_exp(−ΔH/RT)_per_s": 18.1}}}, "species": [{"species": "InCl(OH)2", "name": "chlorodihydroxoindium", "formula": "H2ClInO2", "spin": "singlet", "starts_relaxed": {"by the learned potential": 32, "by DFT, until clearly higher": 5}, "in_PBE0-D3(BJ)": {"bonds_to_the_centre": [{"ligand": "Cl", "count": 1, "distances_Å": {"In–Cl": 2.323}, "bond_order": 0.87, "relaxed_force_constant_N_per_m": 205, "ligand's_intrinsic_charge_e": -0.39}, {"ligand": "OH", "count": 2, "distances_Å": {"In–O": 1.962}, "bond_order": 0.83, "relaxed_force_constant_N_per_m": 325, "ligand's_intrinsic_charge_e": -0.45}], "angles_degrees": {"Cl–In–O": [120], "O–In–O": [120]}, "centre's_charge_e": {"intrinsic": 1.3, "Bader": 1.77}, "dipole_moment_D": 0.8, "highest_filled_level_eV": -9.06, "orbital_gap_eV": 6.71, "zero_point_energy_kJ_per_mol": 72.1, "entropy_at_298_K_J_per_mol_K": 341, "strongest_harmonic_infrared_bands_[cm⁻¹,km/mol]": [[314, 156], [609, 52], [639, 103], [867, 117], [3899, 142]], "atoms_Å": "In 0.000 0.000 0.000; Cl -2.087 0.378 -0.948; O 0.136 -0.850 1.763; H -0.725 -1.063 2.128; O 1.630 0.528 -0.956; H 1.437 0.934 -1.803"}}, {"species": "InCl(OH)", "name": "chloro(hydroxo)indium", "formula": "HClInO", "spin": "doublet", "⟨S²⟩_in_ωB97M-V": 0.756, "starts_relaxed": {"by the learned potential": 24, "by DFT, until clearly higher": 4}, "in_PBE0-D3(BJ)": {"bonds_to_the_centre": [{"ligand": "Cl", "count": 1, "distances_Å": {"In–Cl": 2.354}, "bond_order": 0.95, "relaxed_force_constant_N_per_m": 178, "ligand's_intrinsic_charge_e": -0.38}, {"ligand": "OH", "count": 1, "distances_Å": {"In–O": 2.003}, "bond_order": 0.87, "relaxed_force_constant_N_per_m": 252, "ligand's_intrinsic_charge_e": -0.44}], "angles_degrees": {"Cl–In–O": [116]}, "centre's_charge_e": {"intrinsic": 0.81, "Bader": 1.16}, "centre's_intrinsic_spin_population": 0.65, "dipole_moment_D": 3.63, "highest_filled_level_eV": -6.81, "orbital_gap_eV": 2.77, "zero_point_energy_kJ_per_mol": 35.3, "entropy_at_298_K_J_per_mol_K": 315, "strongest_harmonic_infrared_bands_[cm⁻¹,km/mol]": [[259, 74], [334, 50], [549, 68], [770, 71], [3889, 83]], "atoms_Å": "In 0.000 0.000 0.000; Cl -1.373 -1.298 -1.405; O -0.308 -0.229 1.966; H 0.268 0.313 2.510"}}, {"species": "OH", "name": "hydroxyl radical", "formula": "HO", "smiles": "[OH]", "spin": "doublet", "⟨S²⟩_in_ωB97M-V": 0.753}], "run_times": ["search over shapes, conformers and spins, with the learned potential OrbMol-v2, 3 runs (2 to 6 atoms): 14 to 44 s each on 4 vCPUs (AMD EPYC, Intel Xeon).", "PBE0-D3(BJ) relaxations and vibrations, in the DFT code, 3 runs (2 to 6 atoms): 5 to 251 s each on 4 vCPUs (AMD EPYC).", "single points in four functionals, with PBE0's charges and bond orders, in the DFT code, 3 runs (2 to 6 atoms): 8 to 60 s each on 4 vCPUs (AMD EPYC).", "PBE0 single points without and with spin–orbit coupling, in the DFT code, 3 runs (2 to 6 atoms): 4 to 19 s each on 4 vCPUs (AMD EPYC).", "CCSD(T) in a triple-zeta basis, and MP2 in a quadruple-zeta one, in the DFT code, 2 runs (4 to 6 atoms): 23 to 27 s each on 8 vCPUs (AMD EPYC).", "CCSD(T) in a triple-zeta basis, and MP2 in a quadruple-zeta one, in the DFT code (2 atoms): 3 s on 4 vCPUs (AMD EPYC).", "PBE0-D3(BJ) single points of the two unrelaxed fragments, in the DFT code (4 atoms): 6 s on 4 vCPUs (AMD EPYC)."]}